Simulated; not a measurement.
{"formula": "Sr2CaIrO6", "space_group": "P2_1/c", "property": "surface energy and band edges", "of": {"face": "(0 0 1)", "terminations": ["2 O, with CaIr at 0.34 Å beneath it as cut", "O, with 2 Sr at 0.18 Å beneath it as cut"]}, "method": {"name": "r²SCAN on a slab, with HSE06 for the band edges that are marked so", "program": "dft"}, "notes": ["The cut breaks 17.8 Sr–O (2.54 to 2.88 Å), 3.0 Ca–O (2.27 Å) and 3.0 Ir–O (1.93 Å) bonds per nm², for the two new faces together.", "The slab's two sides differ, so its energy and stress are their means, and any pair of numbers is in the order of the terminations.", "The slab is bare and stoichiometric. A learned potential (PET-OMat) chose its cut and starting positions, from which r²SCAN relaxed it, with its middle held.", "The values leave out spin–orbit coupling.", "The remaining notes are on the crystal's structure and ground state.", "The magnetic orders were compared without spin–orbit coupling, which is strong on Ir, and can change which is lowest.", "r²SCAN can choose the wrong magnetic order, or give one to a crystal that really has none."], "caution": "Some of these results are doubtful; see the notes after them.", "values": {"mean_surface_energy_J_per_m2": null, "ionisation_energy_eV": null, "electron_affinity_eV": null}, "structure": {"cell": {"a": 5.751, "b": 5.856, "c": 9.968, "beta": 124.9}, "sites": [["Sr", "4e", 0.2596, 0.0437, 0.7498], ["Ca", "2a", 0, 0, 0], ["Ir", "2d", 0.5, 0, 0.5], ["O", "4e", 0.1931, 0.0231, 0.2717], ["O", "4e", 0.2702, 0.69, 0.0391], ["O", "4e", 0.3585, 0.2312, 0.0445]], "relaxed_in": "r²SCAN", "starting_structure": "a calculated one from the Materials Project", "slab": {"atoms": 60, "thickness_A": 24.5, "surface_cell": {"a": 5.75, "b": 5.86, "gamma": 90.0}}}, "ground_state": {"method": "r²SCAN", "program": "dft", "energy_above_hull_meV_per_atom": 0, "magnetic_order": "antiferromagnetic"}, "notes_on_the_results": {"notes": ["The slab, or the cell that it's set against, may not have kept the crystal's state of spins and orbitals, since the slab has under a quarter of that cell's gap. So its figures are unreliable, and none is given as a value.", "The remaining notes are on the crystal's structure and ground state.", "Without a U, the gap in r²SCAN of a compound with moments on an open d shell can be several times too narrow."], "on_the_method": {"known_error": "None applies, since it gives no value."}}, "run_times": {"this_property": ["The learned potential PET-OMat, first guess at the structure, which DFT may not use (20 atoms): 7 s on 4 vCPUs (Intel Xeon).", "The learned potential PET-OMat, screening and relaxations of candidate slabs, 3 runs (at most 96 atoms): from 95 s (1 face) to 5.2 min (14 faces) on 16 vCPUs, summing to 9.2 min.", "r²SCAN relaxation in a fixed cell, 8 runs (spin-polarised, cell with vacuum): from 84 s (40 atoms, 16 k-points, 7 steps) to 6.6 min (60 atoms, 49 k-points, 5 steps) on 16 vCPUs (AMD EPYC), summing to 21 min.", "r²SCAN single point, 16 runs (spin-polarised): from 19 s (20 atoms, 120 k-points) to 9.1 min (60 atoms, 100 k-points, cell with vacuum) on 16 vCPUs, summing to 37 min.", "r²SCAN single point with band energies, 5 runs (spin-polarised): from 9 s (20 atoms, 30 k-points, bands at 1 k-point) to 13 min (60 atoms, 100 k-points, bands at 38 k-points, cell with vacuum) on 16 vCPUs (AMD EPYC), summing to 20 min.", "HSE06 single point with band energies (20 atoms, 30 k-points, bands at 3 k-points, spin-polarised): 57 s on 16 vCPUs (AMD EPYC).", "HSE06 single point, 3 runs (40 atoms, spin-polarised, cell with vacuum): from 31 min (6 k-points) to 63 min (16 k-points) on 16 vCPUs (AMD EPYC), summing to 2.1 h.", "Together these used 57 vCPU-hours.", "These runs were for 4 cuts of its faces together."]}}